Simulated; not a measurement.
{"formula": "TlRe3Se4Cl2", "space_group": "P-1", "property": "point defect", "of": {"defect": "Tl vacancy"}, "method": {"name": "DD-RSH-CAM supercell at one k-point, with the atoms held where r²SCAN+rVV10 left them after a search in PBEsol, and corrected for its size", "program": "VASP 6.6.1, with our DFT code for the band gap and the permittivities, and pydefect 0.10.1 for the correction"}, "notes": ["Charges from +3 to −1 were calculated, in a supercell of 60 atoms whose images lie 11.7 Å apart. There, at one mean-value k-point, away from Γ, VASP relaxed eleven defect structures with PBEsol, and then, with r²SCAN+rVV10, the best at each charge that the defect held. A relaxation stops, often at its first step in the second functional, once it is predicted to gain under 4 meV more in the first or 8 meV in the second, and that gain is counted. One that runs out of steps may have up to 50 meV left. The size correction (after Kumagai and Oba) uses a static permittivity of 10.9 to 14.0 by axis.", "The remaining notes are on the crystal's structure and ground state.", "The gap in r²SCAN+rVV10 is typically 20 to 30% too narrow, by our tests."], "caution": "Some of these results are doubtful; see the notes after them.", "values": {"stable_charges": null, "transition_levels": null}, "structure": {"cell": {"a": 6.592, "b": 8.764, "c": 8.842, "alpha": 84.94, "beta": 82.5, "gamma": 68.87}, "sites": [["Tl", "2i", 0.2012, 0.1311, 0.4672], ["Re", "2i", 0.2757, 0.4204, 0.0244], ["Re", "2i", 0.3221, 0.6839, 0.1047], ["Re", "2i", 0.4068, 0.6032, 0.8158], ["Se", "2i", 0.0209, 0.7152, 0.942], ["Se", "2i", 0.2002, 0.4967, 0.3006], ["Se", "2i", 0.3628, 0.3423, 0.7505], ["Se", "2i", 0.4557, 0.8555, 0.8978], ["Cl", "2i", 0.0848, 0.9218, 0.2414], ["Cl", "2i", 0.2872, 0.7412, 0.5758]], "relaxed_in": "r²SCAN+rVV10", "starting_structure": "a calculated one from the Materials Project"}, "ground_state": {"method": "r²SCAN+rVV10", "program": "our DFT code", "energy_above_hull_meV_per_atom": 0, "magnetic_order": "none"}, "notes_on_the_results": {"notes": ["VASP then ran DD-RSH-CAM on two of the defect's structures and on the perfect cell, with the atoms held. Those are the states that were stable in r²SCAN or might become so, and the hybrid hasn't tested any other charge. The valence-band top is the perfect cell's highest level, moved by r²SCAN's step from its k-point to the true top, and the gap of 2.4 eV is DD-RSH-CAM's by our DFT code. These values leave out spin–orbit coupling, which narrows the ground state's gap by 0.09 eV. DD-RSH-CAM's share of exact exchange falls from 100% at short range to 14% at long range, which is the inverse of the crystal's electronic permittivity, and is half way between at 0.4 Å. Where a band edge is made of d levels whose shell isn't full, DD-RSH-CAM's gap can be far too wide: by 1 to 3 eV in the monoxides from MnO to NiO (Liu et al., 2020, J. Phys.: Condens. Matter 32, 015502). In our tests it is 0.7 eV too wide in TiO₂, whose shell is empty, and in LiCoO₂, whose cobalt has no moment, it is 6.5 eV where HSE06 gives 4.2.", "Its levels in DD-RSH-CAM aren't settled, since at a charge of 0 a carrier has a wide orbital, which in so small a cell gains up to 0.2 eV too much by exchange with itself.", "Counting from the valence-band top, the study from r²SCAN+rVV10's energies, in HSE06's gap of 2.2 eV, has (0/−1) not settled.", "These further numbers aren't settled. By DD-RSH-CAM's own states, at 0 and −1, (0/−1) lies 0.33 eV above the valence-band top. The energy of a hole in a wide orbital depends on the cell. At its one k-point, the perfect crystal's highest filled level lies 0.05 eV below the valence-band top, and the hole gains up to 0.22 eV by exchange with itself."], "on_the_method": {"known_error": "This sort of defect wasn't checked systematically, but donors' levels deeper than 0.1 eV were 0.4 eV from measured ones on average, and anion vacancies' 0.2 eV."}}, "run_times": {"this_property": ["Our DFT code, r²SCAN DFPT permittivity and Born charges with their ground state (20 atoms, 36 k-points, further k-points of its own for the field's response): 64 s on 16 vCPUs (AMD EPYC).", "Our DFT code, RPA@r²SCAN dielectric matrix at one q-point with its ground state (20 atoms, 2 k-points, 1,969 empty bands, 150 eV screening cutoff): 81 s on 16 vCPUs (AMD EPYC).", "Our DFT code, DD-RSH-CAM single point (20 atoms, 24 k-points): 3.3 min on 32 vCPUs (AMD EPYC).", "Our DFT code, DD-RSH-CAM's screened stand-in single point with band energies (20 atoms, 24 k-points, bands at 5 k-points): 5.0 min on 32 vCPUs (AMD EPYC).", "Our DFT code, r²SCAN single point (20 atoms, 24 k-points): 24 s on 4 vCPUs (AMD EPYC).", "Our DFT code, r²SCAN single point (20 atoms, 90 k-points): 25 s on 16 vCPUs (AMD EPYC).", "Our DFT code, r²SCAN single point with band energies, 3 runs (20 atoms, 24 k-points): from 10 s (bands at 15 k-points) to 29 s (bands at 118 k-points) on 16 vCPUs, summing to 65 s.", "Our DFT code, r²SCAN single point with band energies (20 atoms, 48 k-points, bands at 4 k-points): 46 s on 4 vCPUs (Intel Xeon 6975P-C).", "Our DFT code, HSE06 single point with band energies (20 atoms, 24 k-points, bands at 5 k-points): 5.7 min on 32 vCPUs (AMD EPYC).", "Our DFT code, r²SCAN DFPT Γ-point phonons, permittivity and Born charges with their ground state (20 atoms, 36 k-points, further k-points of its own for the field's response): 8 s on one H100 GPU.", "pydefect, finite-size charge corrections, 20 runs: 2 to 3 s each on 4 vCPUs (AMD EPYC), summing to 51 s.", "Its runs, timed or not, include those on the perfect crystal, and the semilocal search for the defect's structures."]}}